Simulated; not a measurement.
{"formula": "Cs4Au3", "space_group": "I-43d", "property": "relaxed structure and formation energy", "method": {"name": "r²SCAN", "program": "our DFT code", "known_error": "On alloys and other crystals with few anions or none in our tests, it missed measured formation enthalpies by 0.05 eV per atom and volumes by 1.5% on average. Its competing phases and elements may have used any of our builds. Put on one zero, their energies agreed within 0.13 meV per atom in nine of ten, but about one magnetic run in fifty ended in another state."}, "notes": ["A learned potential took the relaxation's first steps, and DFT finished it. No distortion of lower symmetry was looked for, except any that an order of spins or orbitals brings, so the crystal may be unstable against one.", "The values with spin–orbit coupling rest on a further run, with no atom moved. All the others leave it out. In our tests on six compounds, our DFT code and VASP differed by 0.01 eV per atom on average in the coupling's effect on the formation energy.", "The hull is built from a list of measured and predicted phases of these elements, in the same method. Most of those were relaxed by a learned potential and then loosely by DFT, which in a few left the potential's cell as it was.", "In our tests the cohesive energies of 22 transition metals missed by 0.4 eV per atom on average, and a compound carries its elements' errors in proportion.", "The states at the Fermi level are averaged over about 0.1 eV.", "The formation energy is relative to bcc Cs and fcc Au.", "Our list of phases has no other structure of this formula, so none was compared."], "structure": {"cell": {"a": 10.806}, "sites": [["Cs", "16c", 0.0731, 0.0731, 0.0731], ["Au", "12a", 0.375, 0, 0.25]], "relaxed_in": "r²SCAN", "before_relaxation": {"source": "a calculated one from the Alexandria database", "space_group": "I-43d", "cell": {"a": 11.005}, "sites": [["Cs", "16c", 0.0706, 0.0706, 0.0706], ["Au", "12a", 0.375, 0, 0.25]]}}, "values": {"formation_energy_eV_per_atom": -0.309, "energy_above_hull_meV_per_atom": 14, "cohesive_energy_eV_per_atom": 2.17, "band_gap_eV": 0.0, "states_at_fermi_level_per_eV_per_atom": 1.1, "unenhanced_sommerfeld_coefficient_mJ_per_K2_per_mol_of_atoms": 2.59, "density_g_per_cm3": 5.91, "volume_Å3_per_atom": 45.06, "magnetic_order": "none", "formation_energy_with_spin_orbit_eV_per_atom": -0.265, "band_gap_with_spin_orbit_eV": 0.0, "states_at_fermi_level_with_spin_orbit_per_eV_per_atom": 1.07, "dimensions_of_bonding": 3, "is_polar": false, "nearest_neighbours_Å": {"Cs–Au": 3.62}, "neighbours": {"Cs": "6 Au (3 at 3.62 and 3 at 3.86 Å) and 3 Cs at 4.14 Å", "Au": "8 Cs (4 at 3.62 and 4 at 3.86 Å)"}, "lowest_mixture_of_other_formulas": [{"formula": "Cs5Au4", "space_group": "Pnma", "share_of_atoms": 0.964, "formation_energy_eV_per_atom": -0.335, "structure_is_by_analogy": true}, {"formula": "Cs", "share_of_atoms": 0.036}], "energy_above_that_mixture_meV_per_atom": 14}, "notes_on_the_results": {"notes": ["The relaxed crystal is itself among the listed phases, one from Alexandria.", "No lower state came from starting with parallel or opposed spins."]}, "run_times": {"relaxation_and_ground_state": ["The learned potential PET-MAD, first guess at the structure, which DFT may not use (14 atoms): 13 s on 4 vCPUs (Intel Xeon).", "Our DFT code, r²SCAN single point, 7 runs (14 atoms): from 8 s (4×4×4 k-mesh, light settings) to 36 s (4×4×4 k-mesh, spin-polarised, light settings) on 4 vCPUs, summing to 2.4 min.", "Our DFT code, r²SCAN single point, 2 runs (28 atoms, 32 k-points, spin-polarised, light settings): 98 s to 1.9 min each on 16 vCPUs (Intel Xeon).", "Our DFT code, r²SCAN relaxation, 2 runs (14 atoms): 20 s (6×6×6 k-mesh, 2 steps) and 1.8 min (4×4×4 k-mesh, 5 steps) on 4 vCPUs.", "Our DFT code, r²SCAN single point with band energies (14 atoms, 5×5×5 k-mesh, bands at 32 k-points): 38 s on 4 vCPUs (Intel Xeon 6975P-C).", "Our DFT code, r²SCAN single point with density of states (14 atoms, 3×3×3 k-mesh, 6×6×6 k-mesh for the density of states): 16 s on 4 vCPUs (Intel Xeon 6975P-C).", "Our DFT code, r²SCAN+SOC single point with density of states (14 atoms, 3×3×3 k-mesh, 6×6×6 k-mesh for the density of states): 88 s on 4 vCPUs (Intel Xeon 6975P-C).", "Together these used 85 vCPU-minutes."]}}